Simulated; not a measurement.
{"formula": "BaCoCr2O8", "space_group": "C2/m", "property": "electric field gradients and quadrupole couplings", "method": {"name": "r²SCAN+U (U = 2.3 eV on Co and 1 eV on Cr)", "program": "dft", "known_error": "In our tests on 74 crystals, none a known magnet or with a U, 83 quadrupole couplings lay typically 10% from the measured ones, but small ones can be far off, and in four salts with nearly degenerate d orbitals Fe's Mössbauer splittings were mostly 1.6 to 3 times too large."}, "notes": ["The gradients are for atoms at rest. Vzz is the tensor's principal value of largest size. A coupling is the size of eQVzz/h, for the isotope's tabulated quadrupole moment Q (Stone, IAEA, INDC(NDS)-0833, 2021). A site's number counts its element's sites in the structure's order.", "The gradients are those of the magnetic state, whose order, uneven filling of the orbitals or slight distortion can give a site a gradient or an asymmetry that the structure's symmetry forbids. Where it makes a site's atoms differ, the largest is given. An NQR line leaves out the hyperfine field of that order, which would split it.", "The remaining notes are on the crystal's structure and ground state.", "In our tests on oxides, the gap in r²SCAN with a U missed measured ones by 0.5 eV on average, and was about as often too wide as too narrow.", "r²SCAN+U can choose the wrong magnetic order, or give one to a crystal that really has none.", "With a U, an order of the d orbitals can distort a crystal far more than it really does."], "caution": "The crystal's structure or ground state is in some doubt; see the notes after the results.", "values": {"sites": {"Ba": {"Vzz_1e21_V_per_m2": -16.0, "asymmetry": 0.03, "isotope": "137Ba", "quadrupole_coupling_size_MHz": 91.5, "highest_NQR_line_MHz": 45.8}, "Co": {"Vzz_1e21_V_per_m2": 9.15, "asymmetry": 0.5, "Vzz_axis": "at 54° to its shortest bond (to O)", "isotope": "59Co", "quadrupole_coupling_size_MHz": 92.9, "highest_NQR_line_MHz": 19.4}, "Cr": {"Vzz_1e21_V_per_m2": 1.5, "asymmetry": 0.12, "isotope": "53Cr", "quadrupole_coupling_size_MHz": 5.44, "highest_NQR_line_MHz": 2.73}, "O1": {"Vzz_1e21_V_per_m2": 4.51, "asymmetry": 0.06, "isotope": "17O", "quadrupole_coupling_size_MHz": 2.79, "highest_NQR_line_MHz": 0.837}, "O2": {"Vzz_1e21_V_per_m2": 3.04, "asymmetry": 0.03, "isotope": "17O", "quadrupole_coupling_size_MHz": 1.88, "highest_NQR_line_MHz": 0.565}, "O3": {"Vzz_1e21_V_per_m2": 4.69, "asymmetry": 0.06, "isotope": "17O", "quadrupole_coupling_size_MHz": 2.9, "highest_NQR_line_MHz": 0.871}}}, "structure": {"cell": {"a": 9.372, "b": 5.47, "c": 7.195, "beta": 90.48}, "sites": [["Ba", "2a", 0, 0, 0], ["Co", "2c", 0, 0, 0.5], ["Cr", "4i", 0.3352, 0, 0.2502], ["O", "4i", 0.1702, 0, 0.324], ["O", "4i", 0.3311, 0, 0.0237], ["O", "8j", 0.0802, 0.2526, 0.6807]], "relaxed_in": "r²SCAN+U (U = 2.3 eV on Co and 1 eV on Cr)", "starting_structure": "a calculated one from the Alexandria database"}, "ground_state": {"method": "r²SCAN+U", "program": "dft", "energy_above_hull_meV_per_atom": 13, "magnetic_order": "ferromagnetic", "kind_of_order_is_decided_in_this_method": false}, "notes_on_the_results": {"notes": ["By Löwdin's projections, Co's d orbitals hold 7.14 electrons, and dxy + dx²−y² − (dxz + dyz)/2 − dz² is +0.32, with z along the axis of Vzz. These counts move charge from anions to cations, so they compare only between sites with like neighbours, and to about 0.03 electron. A positive imbalance makes Vzz more positive, but uneven p orbitals, which aren't counted, often outweigh it.", "The remaining notes are on the crystal's structure and ground state.", "The crystal's structure is within 0.1 Å of space group P-3m1.", "The crystal's relaxation began in space group P-3m1 with 12 atoms in the primitive cell, and didn't keep that symmetry.", "The magnetic order is undecided, since the lowest states are too close to rank with confidence.", "The gap depends on the order: in r²SCAN+U and on the same k-points, another state, with opposed spins and no net moment, has a gap that is 0.08 eV wider.", "The electrons with a U may settle in several states, and this is the lowest that a search found in this cell."]}, "run_times": {"this_property": ["r²SCAN+U single point with electric field gradients (12 atoms, 240 k-points, spin-polarised): 21 s on 16 vCPUs (AMD EPYC).", "r²SCAN+U single point (12 atoms, 240 k-points, spin-polarised): 29 s on 16 vCPUs (AMD EPYC).", "Together these used 13 vCPU-minutes."]}}